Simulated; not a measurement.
{"material": "amorphous Sn₄₄In₂₁Ga₁₈Al₁₇ oxide", "family": "amorphous oxide semiconductors", "design": {"base": "Sn", "second": "In", "second_percent": 21, "third": "Al", "third_percent": 17, "fourth": "Ga", "fourth_percent": 18}, "nominal_atomic_percent": {"Al": 6.25, "Ga": 6.62, "In": 7.72, "O": 63.24, "Sn": 16.18}, "method": "One cell of this glass, which learned potentials quenched from the melt and DFT then relaxed. One cell's values scatter about the glass's. Springs kept the hot anions from pairing. So fast a quench leaves more disorder than a real glass has, and the composition may really crystallise or unmix. VASP then calculated the cells in r²SCAN+rVV10 at one k-point, without spin. A cell counts as relaxed if no force is over 0.15 eV/Å. A learned potential proposes how the ions follow a strain or a field, and directions in which it slides are pinned. That can leave one cell's modulus a fifth too high. The moduli are Voigt's averages, an upper bound. Neighbours are counted within 1.32 times the cation's usual distance to its three nearest anions, and their means are over the cations. The mean bond length averages each kind of bond's median. The formation energy is from the elements' crystals and molecules, whose runs had their own cutoff and k-meshes, with no correction. The electrons' responses are plain r²SCAN's. ε∞ is from our DFT code, by perturbation theory on a 3×3×3 mesh, with the cells as VASP had relaxed them. The ions' part of κ is VASP's, with Born charges from a finite field at one k-point. The spectrum is VASP's, of independent electrons on a 3×3×3 mesh, with the empty bands raised by HSE06's shift. Tauc's line is fitted where α is 30,000 to 200,000 per cm, and no gap is given where it ends well below the cells' lowest transitions. The index is at 633 nm, from our DFT code's ε∞, with that spectrum's dispersion.", "check_against_measurements": {"summary": "Against measurements on dense films and bulk glasses of oxides and oxynitrides, this method's mean error, and its root-mean-square error in a change, were: density 1% low and 5% (45 cases); Young's modulus 18% low and 21% (29 cases); index 1% high and 3% (34 cases); dielectric constant κ 3% low and 37% (76 cases); Tauc gap 13% low and 23% (31 cases, and 1 with no value). Over amorphous materials of all sorts, they were 1% high and 2% for 50 bond lengths, and 1% high and 13% for 53 coordination numbers. No formation energy or thermal conductivity was compared. Those cases had ε∞ from VASP's finite field at one k-point, so the index and κ with our DFT code's ε∞ haven't been compared with measurements.", "properties": {"density": {"bar": "met", "least_change_taken_as_resolved": "12%"}, "Young's modulus": {"bar": "missed, with an error in a change of 21% (23% among films), against a bar of 11% and 64% for predicting no change", "least_change_taken_as_resolved": "26%"}, "refractive index": {"bar": "missed, with an error in a change of 4.1% among films, against a bar of 3.5% and 19% for predicting no change", "least_change_taken_as_resolved": "7%"}, "dielectric constant κ": {"bar": "missed, with an error in a change of 37% (45% among films), against a bar of 15% and 90% for predicting no change", "least_change_taken_as_resolved": "57%"}, "mean bond length": {"bar": "missed, with an error in a change of 2.7% among films, against a bar of 2% and 22% for predicting no change", "least_change_taken_as_resolved": "4%"}, "mean coordination number": {"bar": "missed, with an error in a change of 13% (15% among films), against a bar of 10% and 69% for predicting no change", "least_change_taken_as_resolved": "17%"}}}, "atoms_in_the_cell": {"Al": 6, "Ga": 7, "In": 7, "O": 62, "Sn": 16}, "density_g_per_cm3": 6.083, "youngs_modulus_gpa": 144.205, "mean_coordination": 5.5, "mean_bond_length_angstrom": 2.025, "formation_energy_ev_per_atom": -2.033, "static_dielectric_constant": 14.909, "refractive_index": 2.056, "tauc_gap_ev": 2.515, "bulk_modulus_gpa": 132.504, "shear_modulus_gpa": 54.681, "electronic_dielectric_constant": 4.042, "hse06_gap_between_levels_at_gamma_ev": 2.413, "failures": [], "structure_from_the_learned_potential": {"cubic_cell_side_angstrom": 10.607, "positions_angstrom": {"Al": [[10.561, 5.507, 10.299], [2.931, 1.398, 6.673], [9.389, 10.267, 10.36], [5.572, 2.931, 0.505], [0.973, 0.393, 2.029], [5.93, 1.98, 8.469]], "Ga": [[5.862, 5.962, 1.284], [7.976, 7.219, 9.506], [7.932, 1.624, 5.917], [9.887, 4.282, 5.411], [0.089, 1.135, 4.628], [6.529, 3.635, 3.507], [9.907, 2.435, 0.63]], "In": [[0.194, 7.826, 1.371], [1.956, 8.928, 9.041], [4.681, 6.975, 4.021], [4.923, 9.775, 9.519], [0.072, 1.119, 7.994], [2.03, 9.307, 5.224], [0.091, 6.984, 7.012]], "O": [[1.319, 1.675, 3.331], [0.985, 4.901, 5.976], [4.049, 6.544, 1.887], [0.991, 1.683, 0.654], [5.463, 5.638, 6.59], [3.185, 6.24, 5.179], [9.568, 6.927, 10.497], [6.355, 0.22, 8.584], [4.448, 1.141, 3.946], [6.754, 10.554, 5.999], [4.624, 2.275, 7.22], [7.21, 4.9, 2.177], [6.786, 7.259, 0.325], [10.058, 5.248, 3.762], [9.241, 1.406, 9.843], [4.919, 4.618, 0.474], [4.084, 8.005, 8.782], [0.678, 5.837, 8.707], [2.275, 3.833, 9.982], [7.437, 4.854, 4.809], [6.366, 7.175, 2.858], [2.018, 8.035, 7.096], [2.586, 10.487, 1.576], [9.399, 1.922, 2.274], [10.265, 3.249, 7.963], [3.514, 2.776, 1.493], [7.843, 10.381, 1.06], [4.72, 1.846, 9.972], [5.119, 8.131, 5.762], [3.742, 8.92, 3.745], [9.028, 7.902, 2.681], [7.134, 2.115, 4.343], [7.239, 2.784, 7.311], [9.548, 4.075, 10.474], [6.537, 9.958, 3.315], [9.232, 5.52, 6.618], [7.06, 7.765, 7.808], [2.791, 2.823, 5.54], [9.515, 8.762, 6.666], [8.351, 9.111, 9.46], [1.704, 7.493, 2.812], [1.166, 0.626, 6.143], [8.872, 0.672, 7.184], [2.025, 7.992, 0.23], [6.366, 2.399, 1.973], [10.424, 9.893, 1.179], [3.058, 0.042, 9.276], [3.294, 5.032, 7.563], [0.199, 9.994, 9.109], [0.493, 7.562, 5.022], [3.592, 10.398, 6.224], [7.984, 7.439, 5.004], [2.052, 2.125, 8.121], [0.603, 9.912, 3.796], [4.98, 9.187, 0.906], [7.743, 5.501, 8.657], [8.957, 0.184, 4.356], [2.338, 4.45, 3.093], [6.793, 2.969, 9.778], [1.032, 5.603, 1.032], [4.812, 4.011, 4.152], [9.642, 2.514, 5.342]], "Sn": [[5.14, 10.146, 4.884], [1.535, 4.142, 7.994], [7.704, 0.993, 2.747], [8.222, 6.148, 3.43], [8.419, 3.586, 8.805], [7.376, 6.181, 6.578], [1.418, 5.932, 4.114], [2.742, 1.783, 10.317], [2.885, 4.818, 1.117], [4.369, 3.977, 6.149], [9.483, 8.845, 4.574], [3.185, 8.614, 1.759], [3.153, 2.53, 3.505], [3.915, 7.047, 7.064], [7.795, 9.654, 7.555], [6.822, 8.806, 1.685]]}}, "structure_relaxed_by_dft": {"cubic_cell_side_angstrom": 10.586, "positions_angstrom": {"Al": [[10.545, 5.5, 10.281], [2.925, 1.386, 6.656], [9.37, 10.254, 10.346], [5.538, 2.922, 0.499], [0.978, 0.386, 2.037], [5.912, 1.975, 8.45]], "Ga": [[5.847, 5.95, 1.264], [7.96, 7.202, 9.478], [7.912, 1.62, 5.907], [9.843, 4.283, 5.412], [0.087, 1.136, 4.612], [6.518, 3.629, 3.493], [9.888, 2.442, 0.652]], "In": [[0.199, 7.815, 1.376], [1.949, 8.896, 9.023], [4.673, 6.935, 4.015], [4.925, 9.731, 9.505], [0.08, 1.12, 7.984], [2.029, 9.273, 5.205], [0.093, 6.991, 7.009]], "O": [[1.326, 1.68, 3.319], [0.982, 4.889, 5.965], [4.037, 6.529, 1.874], [0.993, 1.68, 0.664], [5.457, 5.614, 6.579], [3.169, 6.225, 5.176], [9.546, 6.914, 10.482], [6.335, 0.219, 8.562], [4.437, 1.139, 3.946], [6.743, 10.525, 5.988], [4.614, 2.264, 7.2], [7.208, 4.884, 2.151], [6.768, 7.253, 0.315], [10.034, 5.245, 3.75], [9.226, 1.414, 9.83], [4.902, 4.614, 0.432], [4.083, 7.955, 8.787], [0.683, 5.838, 8.694], [2.251, 3.826, 9.966], [7.448, 4.833, 4.803], [6.353, 7.15, 2.853], [2.023, 8.016, 7.075], [2.594, 10.471, 1.567], [9.376, 1.924, 2.299], [10.235, 3.254, 7.932], [3.536, 2.773, 1.477], [7.833, 10.369, 1.052], [4.702, 1.843, 9.935], [5.121, 8.099, 5.758], [3.746, 8.891, 3.744], [8.988, 7.901, 2.657], [7.103, 2.107, 4.337], [7.213, 2.786, 7.292], [9.53, 4.075, 10.453], [6.525, 9.929, 3.308], [9.216, 5.538, 6.619], [7.032, 7.754, 7.791], [2.784, 2.818, 5.525], [9.483, 8.749, 6.657], [8.331, 9.098, 9.45], [1.706, 7.488, 2.823], [1.17, 0.617, 6.129], [8.859, 0.677, 7.185], [2.027, 7.967, 0.235], [6.351, 2.394, 1.959], [10.407, 9.877, 1.182], [3.058, 0.028, 9.249], [3.291, 5.017, 7.557], [0.198, 9.971, 9.1], [0.472, 7.547, 5.009], [3.59, 10.369, 6.213], [7.96, 7.427, 4.985], [2.053, 2.118, 8.106], [0.605, 9.899, 3.773], [4.984, 9.168, 0.92], [7.708, 5.483, 8.636], [8.929, 0.183, 4.349], [2.338, 4.441, 3.077], [6.773, 2.955, 9.763], [1.025, 5.596, 1.046], [4.8, 4.03, 4.133], [9.617, 2.51, 5.332]], "Sn": [[5.134, 10.113, 4.873], [1.527, 4.137, 7.969], [7.675, 0.992, 2.739], [8.201, 6.135, 3.412], [8.394, 3.577, 8.791], [7.356, 6.178, 6.561], [1.411, 5.914, 4.106], [2.731, 1.767, 10.289], [2.88, 4.817, 1.103], [4.365, 3.964, 6.136], [9.452, 8.828, 4.566], [3.19, 8.595, 1.759], [3.156, 2.533, 3.486], [3.916, 7.025, 7.055], [7.774, 9.642, 7.545], [6.831, 8.783, 1.682]]}}, "run_times": ["r²SCAN response to a field in our DFT code, 4 runs (98 to 103 atoms): 31 to 36 s each on one H100."]}